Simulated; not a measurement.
{"material": "amorphous Hf₁O₁.₇₁N₀.₁₉ on monolayer MoS₂", "family": "amorphous insulators on monolayer channels", "design": {"channel": "MoS2", "host": "Hf", "guest": null, "share": 0.3, "nitrogen": 0.1}, "what": "one periodic stack of amorphous Hf₁O₁.₇₁N₀.₁₉ and monolayer MoS₂, with two interfaces", "formula": "Hf38Mo12H8N8O68S24", "method": "A stack is periodic, with one perfect trigonal prismatic sheet of 12 formula units between the two faces of a film of the insulator. The film was melted and quenched alone by the learned potential PET-MAD, with every mass set to 25 u, and four hydrogens on each face, which extra anions balance (two H₂O in an oxide). Restraints kept it within 21 Å, the anions apart, and each hydrogen on an anion near its face. That potential, with D3's dispersion, laid the sheet on the film and set the stack's height. Then r²SCAN+rVV10 relaxed its atoms for up to about eight steps at Γ, and r²SCAN at one other k-point lined up the sheet and the film's middle by the potentials at their atoms. The insulator's edges are medians over 6 cells of the glass alone, which PET-MAD quenched and r²SCAN relaxed. They are from PBE0 with 1/ε∞ of exact exchange, in one snapshot of PET-MAD's zero-point and 300 K vibrations. The sheet is cut from the 2H crystal, as r²SCAN+rVV10 relaxes that. Its edges are the free sheet's in HSE06, each moved as spin–orbit coupling moves r²SCAN's. The code is our DFT code, but for the crystal, the spin–orbit shifts and the glass's ε∞, which are VASP's.", "check_against_measurements": {"summary": "This method failed its check, against 20 barriers for holes by photoemission on MoS₂ and WS₂ of one or more layers. A change of insulator was 1.31 eV off (root mean square), where 0.5 was allowed and predicting no change gives 1.28. The values were 1.0 eV off, and the worst, one each of TiO₂ and ZnO, 2.5 eV. Three changes of channel on silica were 0.95 eV off, against 0.57. Six conduction edges by internal photoemission were from 0.4 eV too low to 1.4 eV too high. These figures are from before hydrogen was tethered to the anions in the melt. The channel's gap, which the barrier for electrons subtracts, is unchecked, as are the density, the permittivity and the bonds.", "properties": {}}, "caveats": ["The barriers rest on the dipoles of the film's faces, which the potential and the assumed amount of hydrogen set, and the standard errors leave that out. The potential feels no long-range field, and nothing keeps a film unpolarised. So a stack's barriers are for the film's middle, between faces whose own can differ by 2 eV. An insulator that is grown on a sheet may meet it quite differently, and its screening of the sheet's gap isn't included.", "A stack has a gap if r²SCAN gives it over 0.3 eV at its one k-point. The others are averaged in, and the mean is unsound if they are the majority.", "By our own rule, a cell is partly crystallised if its cations' strongest Bragg peak is over half a perfect crystal's. Glassy ones have 0.15 to 0.4 of it, and some lie between.", "The hybrid's gaps of these glasses can miss those of real films by about 2 eV either way. Silica's is 9.9 eV against a measured 8.9 (Afanas'ev and Stesmans, 2000).", "The quick quench leaves defects in some films, such as molecules of water, or silicon with under four anions."], "against_photoemission": "This very pair wasn't compared. In the check's HfO₂ on multilayer MoS₂, the barrier for holes is 0.19 eV above the median of 2 series of measurements (whose values span 0.2 eV). Nitrogen moves the valence edge, and this design may miss by another amount.", "this_stack": {"electron_barrier_ev": 2.609, "hole_barrier_ev": 0.6, "r2scan_gap_at_one_k_point_ev": 1.532}, "mean_of_all_stacks": {"electron_barrier_ev": 2.334, "hole_barrier_ev": 0.873, "percent_with_a_gap": 100.0}, "partly_crystallised": false, "strongest_bragg_peak_of_the_cations": 0.364, "closest_pair_across_without_hydrogen": {"atoms": "S–O", "angstrom": 3.03}, "hydrogens_on_no_anion": 0, "oxygens_with_two_or_more_hydrogens": 0, "quench_ps": 13.8, "structure_from_learned_potential": {"lattice_angstrom": [[11.0, 0.0, 0.0], [-5.5, 9.526, 0.0], [0.0, 0.0, 24.671]], "sites_fractional": [["Mo", 0.16, 0.6529, 0.0549], ["S", 0.8253, 0.3193, 0.9921], ["S", 0.8283, 0.3219, 0.1184], ["Mo", 0.3267, 0.9847, 0.0572], ["S", 0.9929, 0.6522, 0.9916], ["S", 0.9928, 0.6528, 0.1177], ["Mo", 0.1592, 0.1539, 0.0553], ["S", 0.8273, 0.8208, 0.9908], ["S", 0.8256, 0.8196, 0.117], ["Mo", 0.3269, 0.4869, 0.0546], ["S", 0.9934, 0.1539, 0.9915], ["S", 0.9921, 0.1537, 0.1178], ["Mo", 0.4938, 0.8199, 0.0549], ["S", 0.16, 0.4863, 0.9919], ["S", 0.1601, 0.4866, 0.1176], ["Mo", 0.4936, 0.3215, 0.0566], ["S", 0.1631, 0.9864, 0.9935], ["S", 0.1574, 0.9858, 0.1178], ["Mo", 0.6597, 0.6528, 0.054], ["S", 0.327, 0.3184, 0.9928], ["S", 0.3257, 0.3214, 0.1184], ["Mo", 0.8269, 0.9872, 0.0544], ["S", 0.493, 0.6535, 0.9912], ["S", 0.494, 0.6531, 0.1175], ["Mo", 0.6614, 0.154, 0.0563], ["S", 0.3273, 0.8212, 0.9922], ["S", 0.3267, 0.8173, 0.1189], ["Mo", 0.826, 0.4861, 0.0548], ["S", 0.491, 0.1523, 0.9962], ["S", 0.4944, 0.1546, 0.1197], ["Mo", 0.9919, 0.8181, 0.0546], ["S", 0.6585, 0.4844, 0.9919], ["S", 0.6614, 0.4893, 0.1182], ["Mo", 0.9928, 0.32, 0.0547], ["S", 0.6602, 0.9885, 0.9921], ["S", 0.6611, 0.9862, 0.1182], ["Hf", 0.5063, 0.0024, 0.8264], ["Hf", 0.0511, 0.3863, 0.578], ["O", 0.204, 0.0558, 0.6889], ["N", 0.8745, 0.9866, 0.6706], ["O", 0.3535, 0.3867, 0.4141], ["O", 0.3183, 0.1623, 0.3606], ["O", 0.5754, 0.8928, 0.6196], ["O", 0.326, 0.7308, 0.6518], ["O", 0.6466, 0.465, 0.4558], ["Hf", 0.7025, 0.8002, 0.6465], ["O", 0.6059, 0.8101, 0.7184], ["O", 0.5708, 0.1824, 0.7649], ["N", 0.1487, 0.615, 0.8559], ["Hf", 0.83, 0.0793, 0.735], ["O", 0.8434, 0.3245, 0.4147], ["Hf", 0.3167, 0.7756, 0.3974], ["O", 0.2988, 0.1594, 0.4689], ["O", 0.2979, 0.9558, 0.8484], ["O", 0.2603, 0.8526, 0.4593], ["Hf", 0.9427, 0.248, 0.4636], ["Hf", 0.232, 0.9595, 0.6132], ["O", 0.8332, 0.6397, 0.3551], ["Hf", 0.3095, 0.5138, 0.4608], ["O", 0.1906, 0.0113, 0.2449], ["O", 0.9268, 0.1883, 0.5444], ["O", 0.0006, 0.7578, 0.5448], ["O", 0.4904, 0.6231, 0.619], ["O", 0.8993, 0.5142, 0.6727], ["O", 0.4002, 0.0175, 0.6682], ["O", 0.7765, 0.9257, 0.5684], ["Hf", 0.7544, 0.0888, 0.5967], ["O", 0.586, 0.294, 0.6608], ["O", 0.6834, 0.0048, 0.7909], ["O", 0.7635, 0.8044, 0.8273], ["Hf", 0.8933, 0.6324, 0.6129], ["O", 0.8603, 0.2933, 0.6231], ["O", 0.1283, 0.4474, 0.6563], ["O", 0.3341, 0.2043, 0.7899], ["O", 0.5188, 0.9305, 0.3988], ["N", 0.6321, 0.3275, 0.3622], ["O", 0.9597, 0.6622, 0.4438], ["O", 0.7631, 0.7047, 0.5865], ["O", 0.1617, 0.3011, 0.4875], ["O", 0.5093, 0.8746, 0.5086], ["O", 0.7431, 0.8373, 0.3838], ["Hf", 0.5692, 0.7703, 0.804], ["Hf", 0.6389, 0.5717, 0.5251], ["N", 0.1076, 0.0329, 0.5796], ["O", 0.6867, 0.0955, 0.6829], ["Hf", 0.7675, 0.3166, 0.6977], ["O", 0.628, 0.1357, 0.5531], ["O", 0.7486, 0.444, 0.756], ["O", 0.4033, 0.5966, 0.8395], ["O", 0.4943, 0.632, 0.5057], ["Hf", 0.1547, 0.1577, 0.4147], ["Hf", 0.4182, 0.7372, 0.5713], ["O", 0.5254, 0.8629, 0.8667], ["Hf", 0.8948, 0.8142, 0.4107], ["O", 0.6809, 0.1177, 0.3127], ["Hf", 0.7738, 0.6333, 0.78], ["Hf", 0.2132, 0.9849, 0.3193], ["Hf", 0.1025, 0.6578, 0.5063], ["O", 0.7572, 0.0656, 0.446], ["O", 0.7594, 0.5408, 0.8507], ["O", 0.1824, 0.5887, 0.4343], ["O", 0.0552, 0.9636, 0.3641], ["Hf", 0.4242, 0.0047, 0.5073], ["O", 0.0322, 0.2295, 0.396], ["Hf", 0.8056, 0.4819, 0.4104], ["O", 0.003, 0.9917, 0.4631], ["O", 0.0753, 0.7879, 0.6585], ["Hf", 0.0034, 0.9185, 0.7067], ["Hf", 0.4818, 0.8998, 0.6951], ["Hf", 0.3577, 0.4209, 0.7885], ["O", 0.8144, 0.7178, 0.6914], ["Hf", 0.7064, 0.349, 0.8308], ["Hf", 0.6628, 0.1405, 0.3905], ["O", 0.4763, 0.3837, 0.5496], ["O", 0.3891, 0.3518, 0.7032], ["N", 0.3811, 0.8465, 0.7685], ["O", 0.0889, 0.5964, 0.7541], ["O", 0.0486, 0.5822, 0.5894], ["O", 0.5736, 0.5809, 0.7771], ["O", 0.7635, 0.7586, 0.4793], ["O", 0.5302, 0.1546, 0.4488], ["Hf", 0.62, 0.8368, 0.4439], ["Hf", 0.9711, 0.9379, 0.833], ["O", 0.2479, 0.831, 0.3336], ["Hf", 0.5806, 0.2807, 0.5812], ["O", 0.7459, 0.4747, 0.5628], ["O", 0.2861, 0.8354, 0.5619], ["O", 0.9096, 0.2877, 0.7423], ["Hf", 0.05, 0.4319, 0.8072], ["Hf", 0.1225, 0.6175, 0.6752], ["O", 0.2431, 0.5727, 0.5361], ["O", 0.4183, 0.3696, 0.8676], ["Hf", 0.9332, 0.9047, 0.5381], ["O", 0.1233, 0.0607, 0.8824], ["O", 0.1605, 0.3415, 0.8155], ["Hf", 0.2572, 0.2152, 0.5448], ["N", 0.5433, 0.1842, 0.8748], ["O", 0.3118, 0.5288, 0.7341], ["O", 0.871, 0.3371, 0.8474], ["O", 0.9852, 0.0474, 0.7691], ["O", 0.4378, 0.6788, 0.4094], ["Hf", 0.1846, 0.7726, 0.8048], ["O", 0.9835, 0.4339, 0.5043], ["Hf", 0.4104, 0.1811, 0.716], ["Hf", 0.3269, 0.1512, 0.8664], ["O", 0.2192, 0.3402, 0.5952], ["Hf", 0.3287, 0.4679, 0.6609], ["Hf", 0.4704, 0.2911, 0.4172], ["N", 0.382, 0.1188, 0.565], ["N", 0.0089, 0.8131, 0.7848], ["H", 0.7608, 0.6224, 0.3294], ["H", 0.6234, 0.317, 0.3212], ["H", 0.6843, 0.0411, 0.2957], ["H", 0.1817, 0.0078, 0.2061], ["H", 0.4462, 0.4394, 0.8955], ["H", 0.3275, 0.6111, 0.8528], ["H", 0.1467, 0.6158, 0.897], ["H", 0.5744, 0.1795, 0.9132]]}, "structure_after_r2scan": {"lattice_angstrom": [[11.0, 0.0, 0.0], [-5.5, 9.526, 0.0], [0.0, 0.0, 24.671]], "sites_fractional": [["Mo", 0.1345, 0.6193, 0.0551], ["S", 0.7998, 0.2851, 0.992], ["S", 0.8023, 0.2868, 0.1188], ["Mo", 0.2999, 0.9507, 0.0572], ["S", 0.9672, 0.619, 0.9917], ["S", 0.9676, 0.6186, 0.1185], ["Mo", 0.1339, 0.119, 0.0554], ["S", 0.8014, 0.7864, 0.9915], ["S", 0.8, 0.7857, 0.1183], ["Mo", 0.3012, 0.4527, 0.0545], ["S", 0.9681, 0.1193, 0.9916], ["S", 0.9674, 0.1198, 0.1184], ["Mo", 0.4681, 0.7864, 0.0551], ["S", 0.1343, 0.4528, 0.9913], ["S", 0.1348, 0.4525, 0.118], ["Mo", 0.4673, 0.2862, 0.0565], ["S", 0.135, 0.951, 0.9932], ["S", 0.1317, 0.9514, 0.1187], ["Mo", 0.6342, 0.6194, 0.0548], ["S", 0.3012, 0.2836, 0.992], ["S", 0.3, 0.2868, 0.1188], ["Mo", 0.8011, 0.9531, 0.0552], ["S", 0.4681, 0.6202, 0.9912], ["S", 0.4676, 0.619, 0.118], ["Mo", 0.6345, 0.1192, 0.0563], ["S", 0.3015, 0.7874, 0.9922], ["S", 0.301, 0.7836, 0.1193], ["Mo", 0.8008, 0.4524, 0.0552], ["S", 0.4638, 0.1166, 0.9949], ["S", 0.4679, 0.1195, 0.1201], ["Mo", 0.9664, 0.7846, 0.0554], ["S", 0.6333, 0.4512, 0.9921], ["S", 0.6352, 0.4541, 0.1188], ["Mo", 0.9677, 0.2861, 0.0549], ["S", 0.6348, 0.9541, 0.9922], ["S", 0.6347, 0.9522, 0.1189], ["Hf", 0.5147, 0.0142, 0.8287], ["Hf", 0.0594, 0.3951, 0.5776], ["O", 0.2129, 0.068, 0.6883], ["N", 0.8796, 0.0006, 0.6668], ["O", 0.3612, 0.3951, 0.4145], ["O", 0.3274, 0.1712, 0.3599], ["O", 0.5843, 0.902, 0.6202], ["O", 0.3332, 0.7445, 0.6524], ["O", 0.6538, 0.4711, 0.456], ["Hf", 0.7085, 0.8074, 0.6465], ["O", 0.6246, 0.8352, 0.7204], ["O", 0.5787, 0.1976, 0.7659], ["N", 0.1573, 0.6263, 0.8555], ["Hf", 0.8289, 0.0834, 0.7341], ["O", 0.8504, 0.332, 0.4152], ["Hf", 0.3252, 0.7841, 0.397], ["O", 0.3045, 0.1672, 0.4682], ["O", 0.3054, 0.9689, 0.8478], ["O", 0.2696, 0.8593, 0.4595], ["Hf", 0.9499, 0.2557, 0.4632], ["Hf", 0.2421, 0.9701, 0.6137], ["O", 0.8339, 0.6449, 0.355], ["Hf", 0.3184, 0.523, 0.4611], ["O", 0.1997, 0.0269, 0.2441], ["O", 0.9349, 0.197, 0.5444], ["O", 0.0066, 0.764, 0.5421], ["O", 0.4963, 0.6332, 0.6206], ["O", 0.9077, 0.5258, 0.6719], ["O", 0.4099, 0.0301, 0.6688], ["O", 0.7802, 0.9306, 0.5656], ["Hf", 0.7663, 0.0957, 0.5977], ["O", 0.5945, 0.3056, 0.6608], ["O", 0.6908, 0.0186, 0.794], ["O", 0.7749, 0.8191, 0.8282], ["Hf", 0.9023, 0.6373, 0.6095], ["O", 0.8681, 0.3032, 0.623], ["O", 0.1365, 0.4602, 0.6559], ["O", 0.3402, 0.2169, 0.7894], ["O", 0.5255, 0.9396, 0.4003], ["N", 0.6392, 0.3326, 0.3626], ["O", 0.9684, 0.67, 0.4416], ["O", 0.7708, 0.7112, 0.5871], ["O", 0.1695, 0.3107, 0.4878], ["O", 0.5168, 0.8818, 0.5091], ["O", 0.7509, 0.8476, 0.3837], ["Hf", 0.5796, 0.7846, 0.8056], ["Hf", 0.6462, 0.5786, 0.525], ["N", 0.1158, 0.0402, 0.5791], ["O", 0.6918, 0.1074, 0.6831], ["Hf", 0.7769, 0.3289, 0.6974], ["O", 0.6336, 0.14, 0.5548], ["O", 0.7619, 0.4594, 0.756], ["O", 0.4096, 0.6095, 0.8392], ["O", 0.5034, 0.6399, 0.5062], ["Hf", 0.1618, 0.1647, 0.4137], ["Hf", 0.4252, 0.7479, 0.5719], ["O", 0.5327, 0.8743, 0.8692], ["Hf", 0.9011, 0.8217, 0.4096], ["O", 0.6876, 0.1218, 0.3129], ["Hf", 0.7827, 0.6467, 0.7801], ["Hf", 0.2219, 0.9958, 0.3186], ["Hf", 0.1118, 0.6668, 0.5051], ["O", 0.7644, 0.0733, 0.4462], ["O", 0.765, 0.5517, 0.851], ["O", 0.191, 0.5966, 0.4337], ["O", 0.0635, 0.9706, 0.3634], ["Hf", 0.4338, 0.0137, 0.5077], ["O", 0.0424, 0.2403, 0.3959], ["Hf", 0.8128, 0.4895, 0.4107], ["O", 0.0092, 0.9999, 0.4623], ["O", 0.0791, 0.798, 0.6567], ["Hf", 0.0102, 0.9327, 0.7044], ["Hf", 0.4886, 0.9108, 0.6952], ["Hf", 0.3657, 0.4345, 0.7878], ["O", 0.8185, 0.734, 0.6948], ["Hf", 0.7152, 0.3619, 0.8304], ["Hf", 0.6699, 0.1486, 0.3906], ["O", 0.4845, 0.3922, 0.5507], ["O", 0.3982, 0.3642, 0.7032], ["N", 0.3922, 0.8593, 0.7696], ["O", 0.0987, 0.6091, 0.7539], ["O", 0.0585, 0.5922, 0.5882], ["O", 0.5819, 0.5957, 0.7778], ["O", 0.772, 0.7641, 0.4785], ["O", 0.5384, 0.164, 0.4497], ["Hf", 0.6291, 0.8455, 0.4449], ["Hf", 0.9818, 0.9531, 0.8313], ["O", 0.2586, 0.8445, 0.3337], ["Hf", 0.59, 0.2879, 0.5814], ["O", 0.7545, 0.4802, 0.5609], ["O", 0.2951, 0.8459, 0.5624], ["O", 0.9136, 0.2945, 0.743], ["Hf", 0.056, 0.4419, 0.806], ["Hf", 0.1295, 0.6294, 0.6749], ["O", 0.2525, 0.5828, 0.536], ["O", 0.4194, 0.3818, 0.8688], ["Hf", 0.9412, 0.9129, 0.5373], ["O", 0.1321, 0.0711, 0.883], ["O", 0.1679, 0.3538, 0.8151], ["Hf", 0.2647, 0.2242, 0.5443], ["N", 0.5501, 0.1992, 0.8762], ["O", 0.3192, 0.5411, 0.7336], ["O", 0.8802, 0.3522, 0.8485], ["O", 0.9895, 0.0576, 0.7665], ["O", 0.4474, 0.6883, 0.41], ["Hf", 0.1937, 0.785, 0.8049], ["O", 0.9933, 0.4425, 0.504], ["Hf", 0.42, 0.1938, 0.7158], ["Hf", 0.3346, 0.1652, 0.8653], ["O", 0.2263, 0.3482, 0.5953], ["Hf", 0.3343, 0.4762, 0.6607], ["Hf", 0.4773, 0.2994, 0.4176], ["N", 0.39, 0.1286, 0.5645], ["N", 0.0179, 0.8264, 0.7839], ["H", 0.7613, 0.6258, 0.329], ["H", 0.6304, 0.3253, 0.3216], ["H", 0.6907, 0.0447, 0.2962], ["H", 0.1761, 0.0046, 0.2066], ["H", 0.4501, 0.4588, 0.8937], ["H", 0.3326, 0.6236, 0.8519], ["H", 0.153, 0.6239, 0.8966], ["H", 0.5853, 0.1974, 0.9142]]}, "definitions": "The barrier for holes is the channel's valence edge less the insulator's, and that for electrons is the insulator's conduction edge less the channel's. By our own rule, the glass's valence edge passes over one filled level for every 20 anions, which in oxides usually puts it 0.2 to 0.7 eV under the highest, and with nitrogen can put it further. Its conduction edge passes over up to as many empty levels that are spread over fewer than ten atoms.", "run_times": ["r²SCAN and HSE06 on the channel in our DFT code, 2 runs (3 to 12 atoms): 8 to 30 s each on 16 vCPUs (AMD EPYC, Intel Xeon).", "melt, quench and vibrations of the glass with PET-MAD, 6 runs (99 atoms): 1,754 to 2,446 s each on 4 vCPUs (AMD EPYC).", "r²SCAN relaxation of the glass in our DFT code, 6 runs (99 atoms): 129 to 827 s each on 16 vCPUs (AMD EPYC, Intel Xeon).", "levels of the glass in our DFT code, once with HSE06 and twice with dielectric-dependent PBE0, 6 runs (99 atoms): 423 to 873 s each on 16 vCPUs (AMD EPYC, Intel Xeon).", "melt and quench of the film with PET-MAD, 16 runs (122 atoms): 1,343 to 2,650 s each on 4 vCPUs (AMD EPYC).", "relaxation of the sheet on the film with PET-MAD and D3, 16 runs (158 atoms): 455 to 1,662 s each on 4 vCPUs (AMD EPYC).", "r²SCAN+rVV10 relaxation of the stack in our DFT code, 16 runs (158 atoms): 114 to 162 s each on 16 vCPUs (AMD EPYC)."]}